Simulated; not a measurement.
{"formula": "Cd4BeS5", "space_group": "I-4", "property": "point defect", "of": {"defect": "Cd vacancy"}, "method": {"name": "HSE06 supercell at one k-point, with the atoms held where r²SCAN left them after a search in PBEsol, and corrected for its size", "program": "VASP 6.6.1, with our DFT code for the band gap and the permittivities, and pydefect 0.10.1 for the correction", "known_error": "This sort of defect wasn't checked systematically, but donors' levels deeper than 0.1 eV were 0.3 eV from measured ones on average, and anion vacancies' 0.5 eV; it binds localised holes less deeply than our study in r²SCAN, by up to 2 eV in the widest gaps."}, "notes": ["Only the nearest neighbours are listed, so longer bonds may be left out.", "The remaining notes are on the crystal's structure and ground state.", "The gap in r²SCAN is typically 20 to 30% too narrow, by our tests."], "caution": "Some of these results are doubtful; see the notes after them.", "structure": {"cell": {"a": 8.922, "c": 5.691}, "sites": [["Cd", "8g", 0.1045, 0.2902, 0.4999], ["Be", "2a", 0, 0, 0], ["S", "2c", 0, 0.5, 0.25], ["S", "8g", 0.0837, 0.8217, 0.786]], "relaxed_in": "r²SCAN", "starting_structure": "a calculated one, made by putting other elements into a structure from the Materials Project or the Crystallography Open Database and relaxing it with the learned potential PET-OMat"}, "values": {"host_band_gap_eV": 2.6, "stable_charges": [4, 2, 0, -2], "further_charges_may_be_stable": true, "transition_levels": [{"charges": "+4/+2", "above_valence_band_eV": 0.15, "below_conduction_band_eV": 2.44}, {"charges": "+2/0", "above_valence_band_eV": 0.82, "below_conduction_band_eV": 1.77}, {"charges": "0/-2", "above_valence_band_eV": 1.22, "below_conduction_band_eV": 1.38}]}, "ground_state": {"method": "r²SCAN", "program": "our DFT code", "energy_above_hull_meV_per_atom": 25, "magnetic_order": "none"}, "notes_on_the_results": {"notes": ["Charges from +4 to −2 were calculated, in a supercell of 50 atoms whose images lie 10.6 Å apart. There, at one mean-value k-point, away from Γ, VASP relaxed 44 defect structures with PBEsol, and then, with r²SCAN, the best at each charge that the defect held. A relaxation stops, often at its first step in the second functional, once it is predicted to gain under 4 meV more in the first or 8 meV in the second, and that gain is counted. One that runs out of steps may have up to 50 meV left. The size correction (after Kumagai and Oba) uses a static permittivity of 9.1.", "VASP then ran HSE06 on seven of the defect's structures and on the perfect cell, with the atoms held. Those are the states that were stable in r²SCAN or might become so, and the hybrid hasn't tested any other charge. The valence-band top is the perfect cell's highest level, moved by r²SCAN's step from its k-point to the true top, and the gap of 2.6 eV is HSE06's by our DFT code.", "As the Fermi level rises through the gap, the defect's charge goes from +4 to +2, then 0, then −2. (+4/+2) lies 0.15 eV above the valence-band top and 2.44 eV below the conduction-band bottom. It takes more than one electron at once (negative U), and there the charge +3 lies 0.23 eV higher. (+2/0) lies 0.82 eV above the valence-band top and 1.77 eV below the conduction-band bottom. It takes more than one electron at once, and there the charge +1 lies at most 0.82 eV higher (which is what a free hole adds to the charge of 0), so the size of any negative U isn't known. (0/−2) lies 1.22 eV above the valence-band top and 1.38 eV below the conduction-band bottom. It takes more than one electron at once (negative U), and there the charge −1 lies 0.27 eV higher.", "Counting from the valence-band top, the study from r²SCAN's energies, in the same gap, has (+4/+2) at 0.05 eV; (+2/0) at 0.74 eV; (0/−1) unsettled at 0.96 eV; (−1/−2) at 1.26 eV. That study's energy at a charge of −1 isn't plain r²SCAN's, whose self-interaction tends to spread a carrier. The trapped hole's energy is taken from its orbital, as calculated in the same structure without that carrier.", "At a charge of −2, its 4 nearest S (at first 2.54 Å away) move about 0.15 Å inwards. At a charge of 0, one S atom nearby moves 1.3 Å towards the site, and then has 1 S at 2.11 Å. At a charge of +2, one S atom nearby moves 3.1 Å, into the empty site, and then has 2 S at 2.12 Å. At a charge of +4, one S atom nearby moves 2.3 Å, into the empty site, and then has 2 S at 1.98 to 2.11 Å, while one other S atom moves 1.9 Å towards the site, and 4 atoms have between them formed 3 S–S bonds of 1.98 to 2.12 Å.", "With self-interaction taken out, the study in r²SCAN traps a hole 1.26 eV from the valence-band top, at a charge of −1. Methods can differ by half an eV or more on such a carrier, even on one structure.", "At a charge of 0 or above, the vacancy's holes can bond the anions around it in many ways. So further starting structures brought those anions together, or moved one towards the empty site. The most promising new structures, if any, were also relaxed in r²SCAN, and count where it finds them clearly lower. A still lower one isn't ruled out. That near the valence-band top, and at so high a charge, (+4/+2) may not lie in the gap at all, given the error of the correction for the cell's size.", "HSE06 often makes so wide a gap too narrow, by a few tenths of an eV or, in the widest, by over 2 eV, so levels may lie further from one edge or both than is given, and one just inside the true gap may be missed."]}, "run_times": {"this_property": ["Our DFT code, r²SCAN single point (10 atoms, 45 k-points): 7 s on 4 vCPUs (Intel Xeon 6975P-C).", "Our DFT code, HSE06 single point (10 atoms, 45 k-points): 35 s on 16 vCPUs (AMD EPYC).", "Our DFT code, r²SCAN single point with band energies (10 atoms, 5×5×5 k-mesh, bands at 4 k-points): 13 s on 4 vCPUs (AMD EPYC).", "Our DFT code, r²SCAN DFPT Γ-point phonons, permittivity and Born charges with their ground state (10 atoms, 81 k-points, further k-points of its own for the field's response): 49 s on 16 vCPUs (AMD EPYC).", "pydefect, finite-size charge corrections, 48 runs: 2 to 4 s each on 4 vCPUs, summing to 1.9 min.", "Its runs, timed or not, include those on the perfect crystal, and the semilocal search for the defect's structures."]}}